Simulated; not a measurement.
{"formula": "Ba2PtZrO6", "space_group": "Fm-3m", "property": "point defect", "of": {"defect": "O vacancy"}, "method": {"name": "HSE06 supercell at one k-point, with the atoms held where r²SCAN left them after a search in PBEsol, and corrected for its size", "program": "VASP 6.6.1, with our DFT code for the band gap and the permittivities, and pydefect 0.10.1 for the correction", "known_error": "Seven anion vacancies' levels were 0.5 eV from measured ones on average."}, "notes": ["Charges from +2 to 0 were calculated, in a supercell of 60 atoms whose images lie 10.1 Å apart. There, at one mean-value k-point, away from Γ, VASP relaxed seven defect structures with PBEsol, and then, with r²SCAN, the best at each charge that the defect held. A relaxation stops, often at its first step in the second functional, once it is predicted to gain under 4 meV more in the first or 8 meV in the second, and that gain is counted. One that runs out of steps may have up to 50 meV left. The size correction (after Kumagai and Oba) uses a static permittivity of 19.7.", "In such a compound of Pt, HSE06's gap may be too wide as well as too narrow, and the levels' depths err with it.", "The remaining notes are on the crystal's structure and ground state.", "In our tests on compounds of Rh, Ir, Pd, Pt or Au with oxygen or a halogen, the gap in r²SCAN was typically 30 to 50% narrower than HSE06's, which may itself be too wide.", "With spin–orbit coupling a gap in r²SCAN is usually too narrow, so it needn't be nearer the real one than the gap without."], "caution": "Some of these results are doubtful; see the notes after them.", "values": {"host_band_gap_eV": 3.31, "stable_charges": [2, 1, 0], "further_charges_may_be_stable": true, "transition_levels": [{"charges": "+2/+1", "above_valence_band_eV": 0.3, "below_conduction_band_eV": 3.01}, {"charges": "+1/0", "above_valence_band_eV": 1.08, "below_conduction_band_eV": 2.23}]}, "structure": {"cell": {"a": 8.211}, "sites": [["Ba", "8c", 0.25, 0.25, 0.25], ["Pt", "4a", 0, 0, 0], ["Zr", "4b", 0.5, 0.5, 0.5], ["O", "24e", 0.2464, 0, 0]], "relaxed_in": "r²SCAN", "starting_structure": "a calculated one from the Alexandria database"}, "ground_state": {"method": "r²SCAN", "program": "our DFT code", "energy_above_hull_meV_per_atom": 0, "magnetic_order": "none"}, "notes_on_the_results": {"notes": ["VASP then ran HSE06 on three of the defect's structures and on the perfect cell, with the atoms held. Those are the states that were stable in r²SCAN or might become so, and the hybrid hasn't tested any other charge. The valence-band top is the perfect cell's highest level, moved by r²SCAN's step from its k-point to the true top, and the gap of 3.3 eV is HSE06's by our DFT code. These values leave out spin–orbit coupling, which narrows the ground state's gap by 0.12 eV.", "As the Fermi level rises through the gap, the defect's charge goes from +2 to +1, then 0. (+2/+1) lies 0.30 eV above the valence-band top and 3.01 eV below the conduction-band bottom. (+1/0) lies 1.08 eV above the valence-band top and 2.23 eV below the conduction-band bottom. No negative state was found to be stable in the gap.", "Counting from the valence-band top, the study from r²SCAN's energies, in the same gap, has (+2/+1) at 0.45 eV; (+1/0) at 1.14 eV.", "At a charge of +2, its nearest Pt (at first 2.02 Å away) moves about 0.05 Å outwards, and its nearest Zr (at first 2.08 Å away) moves about 0.2 Å outwards. At a charge of +1, with one unpaired electron and 86% of the atoms' spin on one Pt and one O, its nearest Pt (at first 2.02 Å away) moves about 0.05 Å inwards, and its nearest Zr (at first 2.08 Å away) moves about 0.2 Å outwards. At a charge of 0, its nearest Pt (at first 2.02 Å away) moves about 0.25 Å inwards, and its nearest Zr (at first 2.08 Å away) moves about 0.1 Å outwards.", "At a charge of +2, HSE06 leaves a force of 0.9 eV/Å, net of any in the perfect cell, on an atom, so that state might gain up to some tenths of an eV by relaxing.", "No run was made at a negative charge, since the search stops where PBEsol shows no level of the defect's own for more electrons, so such a state isn't ruled out. That near the valence-band top, and at so high a charge, (+2/+1) may not lie in the gap at all, given the error of the correction for the cell's size."]}, "run_times": {"this_property": ["Our DFT code, HSE06 single point (10 atoms, 4×4×4 k-mesh): 10 s on 16 vCPUs (AMD EPYC).", "Our DFT code, r²SCAN single point with band energies (10 atoms, 5×5×5 k-mesh, bands at 4 k-points): 10 s on 4 vCPUs (Intel Xeon).", "Our DFT code, r²SCAN DFPT Γ-point phonons, permittivity and Born charges with their ground state (10 atoms, 5×5×5 k-mesh, further k-points of its own for the field's response): 25 s on 16 vCPUs (AMD EPYC).", "pydefect, finite-size charge corrections, 8 runs: 2 to 3 s each on 4 vCPUs, summing to 21 s.", "Its runs, timed or not, include those on the perfect crystal, and the semilocal search for the defect's structures."]}}